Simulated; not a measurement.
{"formula": "K3NaSn3Se8", "space_group": "P4/nbm", "property": "the gap in a hybrid whose exact exchange follows the crystal's screening at every distance", "method": {"name": "a range-separated dielectric-dependent hybrid, starting from the crystal as relaxed in r²SCAN+rVV10", "program": "dft", "run_in": "DD-RSH-CAM with spin–orbit coupling", "in_general": "DD-RSH-CAM (Chen et al., 2018, Phys. Rev. Materials 2, 073803) has full exact exchange at short range, and at long range a share 1/ε∞, by r²SCAN. Elements beyond Ni bring spin–orbit coupling, except beside some lanthanides. Zero-point motion is omitted. On 37 semiconductors without O or Cu, at measured cells, its mean error was 0.16 eV, and plain HSE06's 0.22. Many oxides' gaps are 0.5 to 1 eV too wide. The DFT code gives the permittivity, the screening and the levels. Our own scripts fit the range, and find the band edges, taking levels between the k-mesh's points from a like hybrid of shorter range."}, "structure": {"origin_choice": 2, "cell": {"a": 8.1, "c": 13.712}, "sites": [["K", "2a", 0.25, 0.25, 0], ["K", "4g", 0.25, 0.25, 0.2743], ["Na", "2c", 0.75, 0.25, 0], ["Sn", "2d", 0.75, 0.25, 0.5], ["Sn", "4h", 0.75, 0.25, 0.2445], ["Se", "8m", 0.0671, 0.9329, 0.145], ["Se", "8m", 0.0837, 0.9163, 0.6232]], "relaxed_in": "r²SCAN+rVV10", "starting_structure": "a measured one from the Crystallography Open Database"}, "values": {"band_gap_by_DD-RSH-CAM_in_eV": 2.94, "excess_of_the_least_direct_gap_over_the_band_gap_by_DD-RSH-CAM_in_eV": 0, "electronic_permittivity_by_r²SCAN": 5.22, "inverse_range_of_the_screening_in_Å⁻¹": 1.14}, "notes_on_the_results": {"notes": ["The DFT code calculated the crystal as relaxed in r²SCAN+rVV10, with no atom moved, and made its orbitals self-consistent in the dielectric-dependent hybrid DD-RSH-CAM. Here its share of exact exchange falls from 100% at short range to 19.2% at long range, and the rest is PBE's. The share is half way down when two electrons are 0.42 Å apart.", "The share at long range is the inverse of the electronic permittivity, which by perturbation theory in r²SCAN is 5.22, the mean of the principal values 4.92, 4.92 and 5.82.", "The inverse range, μ = 1.14 Å⁻¹, is fitted to the screening, as calculated at 2062 wavevectors in the random-phase approximation on r²SCAN's bands.", "Band gap in DD-RSH-CAM, with spin–orbit coupling: 2.94 eV, direct, at Γ. Without the coupling the band gap is 3.05 eV. The change that the coupling makes was found on a coarser k-mesh."]}, "run_times": {"this_calculation": ["r²SCAN DFPT permittivity and Born charges with their ground state (30 atoms, 16 k-points, further k-points of its own for the field's response): 78 s on 16 vCPUs (Intel Xeon).", "RPA@r²SCAN dielectric matrix at one q-point with its ground state (30 atoms, 1 k-point, 3,753 empty bands, 100 eV screening cutoff): 4.5 min on 16 vCPUs (Intel Xeon).", "DD-RSH-CAM single point (30 atoms, 18 k-points): 2.3 min on 32 vCPUs (AMD EPYC).", "DD-RSH-CAM single point (30 atoms, 4 k-points): 2.8 min on 16 vCPUs (Intel Xeon).", "DD-RSH-CAM's screened stand-in single point with band energies (30 atoms, 18 k-points, bands at 5 k-points): 4.7 min on 32 vCPUs (AMD EPYC).", "DD-RSH-CAM's screened stand-in single point with band energies (30 atoms, 4 k-points, bands at 4 k-points): 5.9 min on 16 vCPUs (Intel Xeon).", "r²SCAN+SOC single point with band energies (30 atoms, 8 k-points, with a search for the band edges over many further k-points): 52 s on 16 vCPUs (Intel Xeon).", "DD-RSH-CAM+SOC single point (30 atoms, 4 k-points): 46 min on 32 vCPUs (Intel Xeon).", "DD-RSH-CAM's screened stand-in+SOC single point with band energies (30 atoms, 4 k-points, bands at 1 k-point): 23 min on 32 vCPUs (AMD EPYC).", "Together these used 44 vCPU-hours."]}}